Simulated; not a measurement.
{"formula": "K2ZnSb(SH)S3", "space_group": "P-1", "property": "electric field gradients and quadrupole couplings", "method": {"name": "r²SCAN", "program": "dft", "known_error": "In our tests on 74 crystals, 83 quadrupole couplings of various elements lay typically 10% from the measured ones, and within 25% four times in five, though small ones can be far off."}, "notes": ["The gradients are for atoms at rest. Vzz is the tensor's principal value of largest size. A coupling is the size of eQVzz/h, for the isotope's tabulated quadrupole moment Q (Stone, IAEA, INDC(NDS)-0833, 2021). A site's number counts its element's sites in the structure's order.", "Spin–orbit coupling is left out, which can move the gradients at and beside Sb. In our tests it moved some heavy elements' by next to nothing, and Bi's in Bi₂Se₃ by over half.", "Our tests had no ²H.", "The remaining notes are on the crystal's structure and ground state.", "The gap in r²SCAN is typically 20 to 30% too narrow, by our tests."], "values": {"sites": {"K1": {"Vzz_1e21_V_per_m2": -0.88, "asymmetry": 0.69, "isotope": "39K", "quadrupole_coupling_size_MHz": 1.28, "highest_NQR_line_MHz": 0.691}, "K2": {"Vzz_1e21_V_per_m2": 0.95, "asymmetry": 0.35, "isotope": "39K", "quadrupole_coupling_size_MHz": 1.38, "highest_NQR_line_MHz": 0.703}, "Zn": {"Vzz_1e21_V_per_m2": 1.96, "asymmetry": 0.08, "isotope": "67Zn", "quadrupole_coupling_size_MHz": 5.79, "highest_NQR_line_MHz": 1.74}, "Sb": {"Vzz_1e21_V_per_m2": -28.2, "asymmetry": 0.03, "Vzz_axis": "at 56° to its shortest bond (to S)", "isotope": "121Sb", "quadrupole_coupling_size_MHz": 371, "highest_NQR_line_MHz": 111}, "H": {"Vzz_1e21_V_per_m2": 2.25, "asymmetry": 0.04, "isotope": "2H", "quadrupole_coupling_size_MHz": 0.155, "highest_NQR_line_MHz": 0.118}, "S1": {"Vzz_1e21_V_per_m2": 12.9, "asymmetry": 0.56, "isotope": "33S", "quadrupole_coupling_size_MHz": 21.7, "highest_NQR_line_MHz": 11.4}, "S2": {"Vzz_1e21_V_per_m2": 16.5, "asymmetry": 0.59, "isotope": "33S", "quadrupole_coupling_size_MHz": 27.7, "highest_NQR_line_MHz": 14.6}, "S3": {"Vzz_1e21_V_per_m2": 11.0, "asymmetry": 0.77, "isotope": "33S", "quadrupole_coupling_size_MHz": 18.4, "highest_NQR_line_MHz": 10.1}, "S4": {"Vzz_1e21_V_per_m2": 12.9, "asymmetry": 0.66, "isotope": "33S", "quadrupole_coupling_size_MHz": 21.7, "highest_NQR_line_MHz": 11.6}}}, "structure": {"cell": {"a": 7.101, "b": 7.383, "c": 8.703, "alpha": 78.2, "beta": 89.04, "gamma": 86.51}, "sites": [["K", "2i", 0.205, 0.154, 0.0563], ["K", "2i", 0.268, 0.8866, 0.5828], ["Zn", "2i", 0.2617, 0.6241, 0.2147], ["Sb", "2i", 0.2523, 0.395, 0.6188], ["H", "2i", 0.4009, 0.6319, 0.9069], ["S", "2i", 0.0062, 0.8049, 0.2948], ["S", "2i", 0.2192, 0.6129, 0.9501], ["S", "2i", 0.3041, 0.3216, 0.3589], ["S", "2i", 0.4956, 0.1804, 0.7573]], "relaxed_in": "r²SCAN", "starting_structure": "a calculated one from the Open Quantum Materials Database"}, "ground_state": {"method": "r²SCAN", "program": "dft", "energy_above_hull_meV_per_atom": 0, "magnetic_order": "none"}, "notes_on_the_results": {"notes": ["By Löwdin's projections, Sb's p orbital along the axis of Vzz holds 1.08 electrons, and the two across it 0.74 each on average. These counts move charge from anions to cations, so they compare only between sites with like neighbours, and to about 0.03 electron. In our tests such counts followed large changes of a gradient, but not always those of about 10%."]}, "run_times": {"this_property": ["r²SCAN single point with electric field gradients (18 atoms, 90 k-points): 11 s on 16 vCPUs (AMD EPYC).", "r²SCAN single point (18 atoms, 90 k-points): 19 s on 16 vCPUs (AMD EPYC).", "Together these used 8.0 vCPU-minutes."]}}